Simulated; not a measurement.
{"formula": "USi2", "space_group": "I4_1/amd", "property": "relaxed structure and ground state", "method": {"name": "BEEF-vdW", "program": "VASP 6.6.1", "in_general": "The crystal is relaxed with density functional theory in VASP, a plane-wave PAW code, using BEEF-vdW, a nonlocal van der Waals functional that was trained on molecules, solids and surfaces, with spin. DFT starts from a learned potential's guess (PET-MAD or PET-OMat) where that lies near the starting structure, and from the starting structure too where the guess goes far. A few collinear magnetic orders are tried wherever a moment survives, and the relaxation keeps the starting symmetry unless such an order lowers it. All this is at 0 K, for perfectly ordered crystals, without zero-point energy, spin–orbit coupling or a Hubbard U. VASP gives the energies, forces and stresses, and our own optimiser moves the atoms and the cell, with the stress corrected for the finite cutoff.", "caveats": ["The moments on uranium are the spins alone, without the orbital moment, which opposes the spin and is usually as large or larger. The real moments on uranium, and their order, may be quite different, and in many such metals they vanish.", "Spin–orbit coupling, which is left out, splits the 5f bands of uranium, and DFT can miss strong correlation in them, so the real states at the Fermi level may be quite different.", "Real samples usually lack some of their Si. This is the ideal structure, with none missing."]}, "notes": ["The moments on uranium are the spins alone, without the orbital moment, which opposes the spin and is usually as large or larger. The real moments on uranium, and their order, may be quite different, and in many such metals they vanish.", "Uranium has no stable isotope, so this crystal is radioactive."], "caution": "Some of these results are doubtful; see the notes after them.", "values": {"volume_Å3_per_atom": 18.26, "density_g_per_cm3": 8.92, "formation_energy_eV_per_atom": -0.417, "band_gap_eV": 0.0, "magnetic_order": "antiferromagnetic", "net_spin_moment_μB_per_formula_unit": 0.0, "largest_atomic_spin_moment_μB": 2.04}, "structure": {"origin_choice": 2, "cell": {"a": 3.928, "c": 14.202}, "sites": [["U", "4a", 0, 0.75, 0.125], ["Si", "8e", 0, 0.25, 0.2928]], "relaxed_in": "BEEF-vdW", "starting_structure": "a calculated one from the Materials Project", "before_relaxation": {"left_out_as_compressed": true, "compared_with": "the relaxed cell, which is over 3% larger"}}, "notes_on_the_results": {"notes": ["Relaxed USi₂: space group I4_1/amd, 6 atoms in the primitive cell, 18.26 Å³ per atom, 8.92 g/cm³", "Neighbours: U has 12 Si (8 at 3.01 and 4 at 3.09 Å). Si has 3 Si (2 at 2.31 and 1 at 2.33 Å) and 6 U (4 at 3.01 and 2 at 3.09 Å). The shortest U–U distance is 3.93 Å.", "Formation energy: −0.417 eV per atom, from α-U (space group Cmcm) and Si (space group Fd-3m).", "Magnetism: antiferromagnetic, with no net moment. Spins are parallel out to 3.93 Å, and opposed in all of the U–U pairs at 4.06 Å and in none at 5.56 Å. The spins form alternating (001) layers, 3.6 Å apart. The moments within atomic spheres, whose radii are about 0.4 of each atom's shortest bond and so grow with it, are U ±2.04 μB.", "This is the lowest state found from seven collinear starts. On the structure relaxed from parallel spins, rougher runs with fewer k-points give the states these energies in meV per U, by the share of U–U pairs that are opposed: this order (none at 3.94 Å and all at 4.07 Å), −82; all at 3.94 Å and half at 4.07 Å, −56; half at 3.94 Å and 3/4 at 4.07 Å, −46; none at 3.94 Å and half at 4.07 Å, −12.9; parallel, 0. With each relaxed and with the full k-points, this state lies 76 meV per U below parallel spins. The list leaves out further states, from −9.9 up.", "The fillings of the 5f orbitals in these states weren't compared, so some of the difference between them may not be a coupling of the spins. A test from parallel spins can end in the filling that they have here, and so can't rule that out.", "Band gap (BEEF-vdW): none, so it is a metal. The density of states at the Fermi level, averaged over about 0.1 eV, is 1.17 per eV per atom. Spin–orbit coupling, which is left out, splits the 5f bands of uranium, and DFT can miss strong correlation in them, so the real states at the Fermi level may be quite different."]}, "run_times": {"this_calculation": ["VASP, BEEF-vdW single point, 12 runs: from 23 s (6 atoms, 243 k-points, light settings) to 3.2 min (12 atoms, 128 k-points, spin-polarised, light settings) on 16 vCPUs, summing to 19 min.", "The learned potential PET-OMat, finite-difference Hessian to precondition DFT's relaxation, 4 runs: from 10 s (6 atoms) to 14 s (12 atoms) on 4 vCPUs (AMD EPYC), summing to 46 s.", "VASP, BEEF-vdW relaxation, 4 runs (spin-polarised): from 2.5 min (6 atoms, 243 k-points, 3 steps) to 15 min (12 atoms, 96 k-points, 7 steps) on 16 vCPUs (Intel Xeon), summing to 25 min.", "VASP, BEEF-vdW single point with band energies (6 atoms, 400 k-points, bands at 127 k-points, spin-polarised): 2.2 min on 16 vCPUs (AMD EPYC).", "Together these used 12 vCPU-hours."]}}